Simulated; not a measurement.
{"formula": "InVSe3", "space_group": "P2_1/m", "property": "dielectric response", "method": {"name": "r²SCAN finite displacements for the vibrations and the Born charges, by forces and Berry phases, and PBEsol+U (U = 2.4 eV on V) perturbation theory for the electronic permittivity, at 0 K, in its magnetic order", "program": "dft", "known_error": "In our tests on magnetic insulators, nearly all with a U, PBEsol's electronic permittivity on its own structures was typically 17% above the measured one (17 crystals, whose mean errors ran from 5 to 40%), and in CrN, where it stood in as it does here, both permittivities were about 35% above those of one measured film."}, "notes": ["The indices and the reflectance, at normal incidence, hold well below the gap and above the vibrations, and the polarisability is by Clausius and Mossotti's relation. A single permittivity is a mean over directions, and the single index and the reflectance follow from the mean electronic permittivity. The principal indices are listed lowest first, and the birefringence is their spread.", "Tensors have x along a and y in the plane of a and b, and a Born tensor is that of the atom at its site's listed position, with a row for each direction of the field. An element's sites are numbered in the structure's order.", "The listed frequencies are harmonic, at Γ and transverse, with each degenerate set given once. Stability away from Γ wasn't calculated.", "The remaining notes are on the crystal's structure and ground state.", "r²SCAN can choose the wrong magnetic order, or give one to a crystal that really has none."], "caution": "Some of these results are doubtful; see the notes after them.", "values": {"static_permittivity": 17.2, "electronic_permittivity": 13.6, "ionic_permittivity": 3.64, "refractive_index": 3.69, "principal_refractive_indices": [3.459, 3.588, 3.999], "birefringence": 0.54, "reflectance_below_the_gap": 0.329, "electronic_polarisability_Å3_per_formula_unit": 23.3, "static_permittivity_tensor": [[15.2, 0, -1.2], [0, 20.8, 0], [-1.2, 0, 15.8]], "electronic_permittivity_tensor": [[12.4, 0, -0.5], [0, 16.0, 0], [-0.5, 0, 12.5]], "born_charges_e": [{"site": "In", "mean": 3.05, "tensor": [[3.5, 0, -0.32], [0, 2.84, 0], [-0.7, 0, 2.81]]}, {"site": "V", "mean": 0.94, "tensor": [[1.61, 0, 0.5], [0, 0.32, 0], [-0.08, 0, 0.89]]}, {"site": "Se1", "mean": -2.03, "tensor": [[-2.51, 0, -0.55], [0, -1.91, 0], [-0.18, 0, -1.65]]}, {"site": "Se2", "mean": -1.61, "tensor": [[-1.47, 0, 0.52], [0, -1.67, 0], [0.54, 0, -1.68]]}, {"site": "Se3", "mean": -0.36, "tensor": [[-1.13, 0, -0.15], [0, 0.42, 0], [0.43, 0, -0.36]]}], "infrared_active_frequencies_cm-1": [47, 61, 74, 129, 139, 160, 181, 202, 207, 209, 238, 296], "permittivity_that_each_adds": [0.88, 0.42, 0.27, 0.3, 0.01, 0.32, 0.4, 0.4, 0.03, 0.18, 0.33, 0.1], "other_optical_frequencies_cm-1": [27, 57, 75, 95, 106, 127, 133, 159, 183, 186, 194, 222, 227, 249, 301], "highest_polar_longitudinal_frequency_cm-1": 300}, "structure": {"cell": {"a": 6.89, "b": 3.898, "c": 9.008, "beta": 94.38}, "sites": [["In", "2e", 0.1764, 0.25, 0.3993], ["V", "2e", 0.4213, 0.25, 0.8682], ["Se", "2e", 0.0687, 0.25, 0.6803], ["Se", "2e", 0.5203, 0.25, 0.3194], ["Se", "2e", 0.7379, 0.25, 0.9958]], "relaxed_in": "r²SCAN", "starting_structure": "a calculated one from the Alexandria database"}, "ground_state": {"method": "r²SCAN", "program": "dft", "energy_above_hull_meV_per_atom": 54, "magnetic_order": "antiferromagnetic"}, "notes_on_the_results": {"notes": ["Perturbation theory here doesn't take r²SCAN with spin, so the electronic permittivity is PBEsol+U's, on the same structure. HSE06 gave no electronic permittivity. The electrons, or their response, did not reach self-consistency. So PBEsol stood in for HSE06, with a U of 2.4 eV on V. In our tests PBEsol+U's value was 8 to 34% above HSE06's in seven magnets, and 81% in one with a narrow gap, so it doesn't compare well with another crystal's in HSE06.", "Of the 3.64 that the ions add to the mean permittivity, 0.88 comes from the vibration at 47 cm⁻¹ (kinetic energy 48% Se, 39% In and 13% V), 0.42 from that at 61 cm⁻¹ (55% Se, 31% In and 14% V) and 0.40 from that at 181 cm⁻¹ (68% Se and 32% In). The polar vibrations' mean frequency, weighted by what each adds and taken over inverse squares, is 76 cm⁻¹.", "The lowest optical vibration's kinetic energy is 63% In and 37% Se, and the highest one's 81% V and 19% Se.", "With so narrow a gap the electronic permittivity can be far off.", "Whether it has a gap depends on its magnetic state, since it is a metal in at least one other that was tried.", "The structure's symmetry forbids piezoelectricity.", "For comparison, the crystal was relaxed again and calculated wholly in PBEsol, with a U of 2.4 eV on V. Its volume there is 6.3% smaller. Its gap on the k-mesh is then 0.47 eV. That gives a mean electronic permittivity of 14.88 and a static one of 23.3, with the lowest vibration at 39 cm⁻¹. That relaxation, and any run in PBEsol with phonons or Berry phases, count in this record's times, but not in its values.", "The remaining notes are on the crystal's structure and ground state.", "Without a U, the gap in r²SCAN of a compound with moments on an open d shell can be several times too narrow."]}, "run_times": {"this_property": ["r²SCAN finite-difference Γ-point phonons with their ground state (20 atoms, 80 k-points, spin-polarised): 29 min on 16 vCPUs (Intel Xeon).", "r²SCAN single point with Berry-phase polarisation, 21 runs (20 atoms, 160 k-points, spin-polarised): 60 s to 3.7 min each on 16 vCPUs, summing to 47 min.", "HSE06 single point (20 atoms, 18 k-points, spin-polarised): 2.2 min on 16 vCPUs (Intel Xeon).", "HSE06 DFPT permittivity and Born charges with their ground state, stopped by an error, 2 runs (20 atoms, 18 k-points, spin-polarised): 37 to 45 min each on 32 vCPUs (Intel Xeon).", "PBEsol+U single point, 6 runs (20 atoms, spin-polarised): from 19 s (15 k-points, light settings) to 46 s (24 k-points) on 4 vCPUs (Intel Xeon), summing to 2.5 min.", "PBEsol+U single point, 3 runs (20 atoms, spin-polarised): from 27 s (90 k-points) to 50 s (128 k-points) on 16 vCPUs (Intel Xeon), summing to 1.9 min.", "PBEsol+U search for the lowest filling of the orbitals, 3 runs (20 atoms, 8 k-points, spin-polarised, light settings): 22 to 33 s each on 4 vCPUs (Intel Xeon), summing to 83 s.", "PBEsol+U single point with band energies, 6 runs (20 atoms, spin-polarised): from 22 s (90 k-points, bands at 16 k-points) to 87 s (90 k-points, bands at 101 k-points) on 16 vCPUs, summing to 4.4 min.", "PBEsol+U DFPT permittivity and Born charges with their ground state (20 atoms, 80 k-points, 336-point k-mesh for the density and further k-points of its own for the field's response, spin-polarised): 7.3 min on 32 vCPUs (Intel Xeon).", "PBEsol+U relaxation (20 atoms, 48 k-points, spin-polarised, 10 steps): 51 s on 16 vCPUs (Intel Xeon).", "PBEsol+U DFPT Γ-point phonons, permittivity and Born charges with their ground state (20 atoms, 90 k-points, further k-points of its own for the field's response, spin-polarised): 19 min on 16 vCPUs (Intel Xeon).", "Together these used 76 vCPU-hours."]}}